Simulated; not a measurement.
{"material": "amorphous Sc₂O₃ on SiGe", "family": "amorphous insulators on silicon, germanium and other cubic channels", "design": {"channel": "SiGe", "host": "Sc", "guest": null, "share": 0.5, "nitrogen": 0}, "what": "one periodic stack of amorphous Sc₂O₃ and SiGe(001), with two interfaces", "formula": "Sc50Ge44O91Si44", "method": "A stack is periodic, with two abrupt interfaces on SiGe(001), and has no native oxide, interlayer, hydrogen or fixed charge. The insulator has just enough extra anions to take the electrons of the faces' cut bonds. The channel is an unstrained, ordered cell of eight atoms, and not a random alloy. The insulator was melted and quenched between the faces by the learned potential PET-MAD, with every mass set to 25 u, under restraints that keep the channel whole, its back bonds free of anions, the anions apart and the film unpolarised. Then r²SCAN relaxed it for up to about eight steps at one k-point, with the channel's inner planes held, and lined up the two sides by the potentials at their atoms. The insulator's edges are medians over 6 cells of the glass alone, which PET-MAD quenched and r²SCAN relaxed. They are from PBE0 with 1/ε∞ of exact exchange, in one snapshot of PET-MAD's zero-point and 300 K vibrations. The channel's edges are HSE06's at r²SCAN's lattice, with the valence edge raised as spin–orbit coupling raises r²SCAN's. The code is our DFT code, but for the channel's lattice and spin–orbit shift and the glass's ε∞, which are VASP's.", "check_against_measurements": {"summary": "This method failed its check, against internal photoemission from one group on 12 channels and photoemission from seven groups on silicon. Between channels, a change in the insulator's conduction edge over the channel's valence edge was 0.68 eV off (root mean square), where 0.5 was allowed and predicting no change gives 0.70. A change of insulator was 0.69 eV off for electrons, against 0.64, and 0.87 for holes, against 0.92. Without silica, both were about twice as far off as predicting no change. Against internal photoemission, the conduction edges of insulators other than silica lay 0.5 eV too low on silicon, on average, and 0.5 eV too high on germanium. Barriers for holes were 0.7 eV too high on average, and Al₂O₃'s and HfO₂'s on silicon 0.9 to 2.3 eV too high. Nine of the alloy channels weren't compared, SiGe among them. The channel's gap, which the barrier for electrons subtracts, is unchecked, as are the density, the permittivity and the bonds.", "properties": {}}, "caveats": ["The potential feels no long-range field, and it sets where the ions near the interface end up, and so the interface's dipole. Melting eight pairs again in r²SCAN moved their mean barriers by up to 0.7 eV, and the standard errors leave that out.", "A stack has a gap if r²SCAN gives it over 0.3 eV at its one k-point. The others are averaged in, and the mean is unsound if they are the majority.", "By our own rule, a cell is partly crystallised if its cations' strongest Bragg peak is over half a perfect crystal's. Glassy ones have 0.15 to 0.4 of it, and some lie between.", "The hybrid's gaps of these glasses can miss those of real films by about 2 eV either way. Silica's is 9.9 eV against a measured 8.9 (Afanas'ev and Stesmans, 2000)."], "this_stack": {"electron_barrier_ev": 2.015, "hole_barrier_ev": 2.882, "r2scan_gap_at_one_k_point_ev": 0.999}, "mean_of_all_stacks": {"electron_barrier_ev": 1.944, "hole_barrier_ev": 2.953, "percent_with_a_gap": 90.0}, "partly_crystallised": false, "strongest_bragg_peak_of_the_cations": 0.286, "mean_atom_of_the_channel_faces": {"bonds_to_insulator_anions": 2.0, "bonds_to_insulator_cations": 0.0, "bonds_along_the_face": 0.0, "share_with_under_four_bonds": 0.0}, "largest_force_left_ev_angstrom": 0.114, "quench_ps": 13.8, "structure_from_learned_potential": {"lattice_angstrom": [[11.106, 0.0, 0.0], [0.0, 11.106, 0.0], [0.0, 0.0, 32.212]], "sites_fractional": [["Si", 0.0214, 0.0107, 0.4385], ["Ge", 0.2303, 0.2191, 0.4299], ["Si", 0.9688, 0.474, 0.4392], ["Ge", 0.273, 0.7521, 0.4291], ["Si", 0.4617, 0.9766, 0.4358], ["Ge", 0.7438, 0.2651, 0.4413], ["Si", 0.528, 0.531, 0.4254], ["Ge", 0.7387, 0.7462, 0.4283], ["Si", 0.1118, 0.3727, 0.3931], ["Ge", 0.3739, 0.1123, 0.3863], ["Si", 0.1201, 0.8731, 0.3914], ["Ge", 0.3868, 0.6278, 0.3824], ["Si", 0.6237, 0.3754, 0.3888], ["Ge", 0.8773, 0.1235, 0.396], ["Si", 0.6126, 0.885, 0.3903], ["Ge", 0.883, 0.6192, 0.3904], ["Si", 0.9975, 0.2479, 0.3477], ["Ge", 0.2406, 0.9943, 0.3443], ["Si", 0.0038, 0.7479, 0.3468], ["Ge", 0.2428, 0.4971, 0.3471], ["Si", 0.5008, 0.2475, 0.3464], ["Ge", 0.7471, 0.0055, 0.3483], ["Si", 0.5082, 0.7569, 0.343], ["Ge", 0.7493, 0.4997, 0.3454], ["Si", 0.1223, 0.125, 0.3017], ["Ge", 0.3778, 0.375, 0.3017], ["Si", 0.1223, 0.625, 0.3017], ["Ge", 0.3778, 0.875, 0.3017], ["Si", 0.6223, 0.125, 0.3017], ["Ge", 0.8778, 0.375, 0.3017], ["Si", 0.6223, 0.625, 0.3017], ["Ge", 0.8778, 0.875, 0.3017], ["Si", 0.0027, 0.0, 0.2586], ["Ge", 0.2472, 0.25, 0.2586], ["Si", 0.0027, 0.5, 0.2586], ["Ge", 0.2472, 0.75, 0.2586], ["Si", 0.5027, 0.0, 0.2586], ["Ge", 0.7472, 0.25, 0.2586], ["Si", 0.5027, 0.5, 0.2586], ["Ge", 0.7472, 0.75, 0.2586], ["Si", 0.1223, 0.375, 0.2155], ["Ge", 0.3778, 0.125, 0.2155], ["Si", 0.1223, 0.875, 0.2155], ["Ge", 0.3778, 0.625, 0.2155], ["Si", 0.6223, 0.375, 0.2155], ["Ge", 0.8778, 0.125, 0.2155], ["Si", 0.6223, 0.875, 0.2155], ["Ge", 0.8778, 0.625, 0.2155], ["Si", 0.0027, 0.25, 0.1724], ["Ge", 0.2472, 0.0, 0.1724], ["Si", 0.0027, 0.75, 0.1724], ["Ge", 0.2472, 0.5, 0.1724], ["Si", 0.5027, 0.25, 0.1724], ["Ge", 0.7472, 0.0, 0.1724], ["Si", 0.5027, 0.75, 0.1724], ["Ge", 0.7472, 0.5, 0.1724], ["Si", 0.1223, 0.125, 0.1293], ["Ge", 0.3778, 0.375, 0.1293], ["Si", 0.1223, 0.625, 0.1293], ["Ge", 0.3778, 0.875, 0.1293], ["Si", 0.6223, 0.125, 0.1293], ["Ge", 0.8778, 0.375, 0.1293], ["Si", 0.6223, 0.625, 0.1293], ["Ge", 0.8778, 0.875, 0.1293], ["Si", 0.013, 0.9884, 0.0875], ["Ge", 0.2546, 0.2468, 0.0847], ["Si", 0.0087, 0.4931, 0.0871], ["Ge", 0.2554, 0.7467, 0.0822], ["Si", 0.5022, 0.999, 0.087], ["Ge", 0.751, 0.2521, 0.086], ["Si", 0.5078, 0.4994, 0.0825], ["Ge", 0.7529, 0.7451, 0.0875], ["Si", 0.1241, 0.3689, 0.0423], ["Ge", 0.3945, 0.1279, 0.0411], ["Si", 0.1267, 0.871, 0.0384], ["Ge", 0.3957, 0.6291, 0.0349], ["Si", 0.6332, 0.3752, 0.0385], ["Ge", 0.8967, 0.1254, 0.0502], ["Si", 0.6234, 0.8697, 0.0473], ["Ge", 0.8915, 0.6242, 0.0463], ["Si", 0.0321, 0.2112, 0.002], ["Ge", 0.2528, 0.0126, 0.9989], ["Si", 0.0174, 0.7243, 0.9978], ["Ge", 0.2321, 0.5153, 0.0], ["Si", 0.5406, 0.228, 0.9958], ["Ge", 0.7459, 0.0159, 0.0133], ["Si", 0.5587, 0.7365, 0.994], ["Ge", 0.7685, 0.5122, 0.9974], ["O", 0.2968, 0.3799, 0.6155], ["Sc", 0.0693, 0.4178, 0.6902], ["O", 0.8063, 0.2099, 0.8864], ["O", 0.7984, 0.9543, 0.9657], ["Sc", 0.3954, 0.7658, 0.5865], ["O", 0.9344, 0.7412, 0.9555], ["Sc", 0.3873, 0.7753, 0.8232], ["O", 0.5441, 0.4746, 0.6208], ["O", 0.092, 0.5898, 0.8815], ["Sc", 0.6779, 0.1014, 0.6734], ["O", 0.5686, 0.0905, 0.9069], ["Sc", 0.8741, 0.3491, 0.6125], ["O", 0.5317, 0.1521, 0.5597], ["O", 0.0099, 0.968, 0.5657], ["O", 0.9592, 0.9447, 0.4766], ["O", 0.6251, 0.6288, 0.446], ["Sc", 0.871, 0.4528, 0.5242], ["O", 0.9253, 0.513, 0.7156], ["O", 0.353, 0.8105, 0.6984], ["Sc", 0.1567, 0.9042, 0.5925], ["O", 0.9956, 0.5885, 0.7988], ["Sc", 0.1658, 0.6108, 0.8236], ["Sc", 0.7386, 0.0722, 0.9182], ["O", 0.9795, 0.2652, 0.7173], ["O", 0.4986, 0.6432, 0.5543], ["Sc", 0.2531, 0.8857, 0.7439], ["Sc", 0.1359, 0.6616, 0.5217], ["Sc", 0.9162, 0.0556, 0.6098], ["O", 0.755, 0.7171, 0.7938], ["Sc", 0.2154, 0.6856, 0.669], ["O", 0.67, 0.2404, 0.4905], ["O", 0.8825, 0.2784, 0.7933], ["Sc", 0.8342, 0.583, 0.8257], ["Sc", 0.734, 0.3103, 0.8365], ["O", 0.7833, 0.1907, 0.6223], ["Sc", 0.6183, 0.3863, 0.6696], ["O", 0.0901, 0.7829, 0.6329], ["Sc", 0.7134, 0.169, 0.5563], ["O", 0.5703, 0.7507, 0.6297], ["O", 0.7244, 0.5374, 0.5407], ["O", 0.7344, 0.9106, 0.8901], ["Sc", 0.279, 0.2396, 0.8239], ["O", 0.857, 0.3847, 0.4573], ["O", 0.3277, 0.6418, 0.6225], ["O", 0.107, 0.1959, 0.8079], ["O", 0.4721, 0.4768, 0.7813], ["Sc", 0.6606, 0.6025, 0.6003], ["O", 0.6751, 0.6477, 0.9801], ["O", 0.4243, 0.376, 0.5361], ["Sc", 0.4041, 0.4941, 0.584], ["Sc", 0.9855, 0.9113, 0.6937], ["Sc", 0.7462, 0.8769, 0.7494], ["O", 0.0606, 0.0258, 0.6463], ["O", 0.1335, 0.0378, 0.7285], ["O", 0.4854, 0.8818, 0.8607], ["O", 0.8556, 0.4792, 0.9511], ["O", 0.0866, 0.3347, 0.8852], ["Sc", 0.8233, 0.3668, 0.7403], ["Sc", 0.483, 0.2229, 0.5052], ["O", 0.9789, 0.7265, 0.5474], ["Sc", 0.2216, 0.4594, 0.8951], ["O", 0.4835, 0.2784, 0.9542], ["Sc", 0.3033, 0.421, 0.7472], ["O", 0.8089, 0.6997, 0.6304], ["O", 0.8275, 0.9572, 0.6518], ["O", 0.2345, 0.6507, 0.4694], ["O", 0.1175, 0.6249, 0.9834], ["Sc", 0.3686, 0.2974, 0.6628], ["O", 0.6526, 0.1304, 0.986], ["O", 0.5929, 0.3868, 0.8694], ["O", 0.3256, 0.6101, 0.8568], ["O", 0.7268, 0.4627, 0.795], ["O", 0.942, 0.2404, 0.9651], ["O", 0.2319, 0.7769, 0.5543], ["Sc", 0.9725, 0.6642, 0.6065], ["O", 0.3719, 0.2575, 0.7723], ["O", 0.0895, 0.5505, 0.6436], ["O", 0.6619, 0.9396, 0.8023], ["O", 0.6278, 0.9727, 0.7145], ["O", 0.1162, 0.7917, 0.7153], ["O", 0.8845, 0.7572, 0.7162], ["O", 0.1227, 0.1117, 0.4506], ["Sc", 0.4463, 0.0809, 0.6122], ["O", 0.5793, 0.9828, 0.6359], ["Sc", 0.1452, 0.1519, 0.6787], ["O", 0.303, 0.2714, 0.4758], ["O", 0.2691, 0.4582, 0.9519], ["Sc", 0.9206, 0.3251, 0.9127], ["O", 0.537, 0.2186, 0.6515], ["O", 0.3905, 0.1283, 0.8537], ["O", 0.8034, 0.6813, 0.8826], ["O", 0.8442, 0.2963, 0.5526], ["O", 0.3544, 0.3635, 0.8672], ["O", 0.9658, 0.4885, 0.5769], ["O", 0.304, 0.1341, 0.6512], ["Sc", 0.4697, 0.501, 0.8429], ["Sc", 0.785, 0.6241, 0.6888], ["Sc", 0.0303, 0.3546, 0.8245], ["O", 0.3431, 0.9381, 0.599], ["O", 0.3775, 0.8634, 0.4505], ["Sc", 0.8814, 0.8736, 0.528], ["O", 0.2245, 0.754, 0.7927], ["O", 0.4585, 0.4781, 0.464], ["O", 0.0115, 0.526, 0.484], ["O", 0.7701, 0.4696, 0.6418], ["Sc", 0.9401, 0.6002, 0.9121], ["O", 0.6367, 0.7294, 0.7194], ["O", 0.7665, 0.7819, 0.4808], ["Sc", 0.6421, 0.6739, 0.5141], ["O", 0.1394, 0.1238, 0.9862], ["O", 0.7129, 0.7746, 0.5586], ["O", 0.2197, 0.3172, 0.7023], ["O", 0.2181, 0.5126, 0.5461], ["Sc", 0.023, 0.6542, 0.7406], ["O", 0.0425, 0.3076, 0.6344], ["O", 0.6831, 0.495, 0.7182], ["Sc", 0.6178, 0.6014, 0.7659], ["Sc", 0.9934, 0.137, 0.7618], ["Sc", 0.7601, 0.7966, 0.9352], ["Sc", 0.7094, 0.8678, 0.6112], ["Sc", 0.4861, 0.2534, 0.8919], ["O", 0.4559, 0.3922, 0.7068], ["O", 0.1787, 0.5518, 0.7214], ["O", 0.4926, 0.0651, 0.4729], ["Sc", 0.5081, 0.0377, 0.8146], ["O", 0.7792, 0.0045, 0.5648], ["O", 0.8816, 0.4402, 0.8631], ["O", 0.6902, 0.2589, 0.7161], ["O", 0.3927, 0.9261, 0.7842], ["O", 0.558, 0.8173, 0.9511], ["Sc", 0.6664, 0.8094, 0.8416], ["O", 0.1942, 0.4309, 0.8051], ["O", 0.8927, 0.9929, 0.7425], ["O", 0.6057, 0.207, 0.807], ["Sc", 0.5426, 0.3093, 0.7598], ["Sc", 0.5277, 0.8406, 0.6843], ["Sc", 0.136, 0.4352, 0.5983], ["O", 0.3226, 0.9672, 0.9528], ["Sc", 0.4648, 0.9499, 0.9172], ["Sc", 0.313, 0.445, 0.4957], ["O", 0.5395, 0.6724, 0.8219]]}, "structure_after_r2scan": {"lattice_angstrom": [[11.106, 0.0, 0.0], [0.0, 11.106, 0.0], [0.0, 0.0, 32.212]], "sites_fractional": [["Si", 0.0173, 0.0086, 0.4363], ["Ge", 0.2204, 0.2217, 0.4304], ["Si", 0.964, 0.4778, 0.4369], ["Ge", 0.2752, 0.7538, 0.4283], ["Si", 0.4562, 0.9841, 0.4345], ["Ge", 0.7428, 0.2694, 0.4381], ["Si", 0.5224, 0.5193, 0.4238], ["Ge", 0.7256, 0.7408, 0.4268], ["Si", 0.1072, 0.3727, 0.3926], ["Ge", 0.3666, 0.1185, 0.3862], ["Si", 0.1197, 0.8707, 0.3913], ["Ge", 0.3848, 0.6264, 0.3821], ["Si", 0.6239, 0.3736, 0.386], ["Ge", 0.8738, 0.1235, 0.3955], ["Si", 0.6079, 0.8854, 0.3903], ["Ge", 0.877, 0.6227, 0.3898], ["Si", 0.9947, 0.247, 0.347], ["Ge", 0.2395, 0.9932, 0.344], ["Si", 0.0023, 0.7481, 0.3462], ["Ge", 0.241, 0.4957, 0.3466], ["Si", 0.4984, 0.2461, 0.3453], ["Ge", 0.7453, 0.0028, 0.3477], ["Si", 0.5063, 0.756, 0.3428], ["Ge", 0.7494, 0.4996, 0.3442], ["Si", 0.1223, 0.125, 0.3017], ["Ge", 0.3778, 0.375, 0.3017], ["Si", 0.1223, 0.625, 0.3017], ["Ge", 0.3778, 0.875, 0.3017], ["Si", 0.6223, 0.125, 0.3017], ["Ge", 0.8778, 0.375, 0.3017], ["Si", 0.6223, 0.625, 0.3017], ["Ge", 0.8778, 0.875, 0.3017], ["Si", 0.0027, 0.0, 0.2586], ["Ge", 0.2472, 0.25, 0.2586], ["Si", 0.0027, 0.5, 0.2586], ["Ge", 0.2472, 0.75, 0.2586], ["Si", 0.5027, 0.0, 0.2586], ["Ge", 0.7472, 0.25, 0.2586], ["Si", 0.5027, 0.5, 0.2586], ["Ge", 0.7472, 0.75, 0.2586], ["Si", 0.1223, 0.375, 0.2155], ["Ge", 0.3778, 0.125, 0.2155], ["Si", 0.1223, 0.875, 0.2155], ["Ge", 0.3778, 0.625, 0.2155], ["Si", 0.6223, 0.375, 0.2155], ["Ge", 0.8778, 0.125, 0.2155], ["Si", 0.6223, 0.875, 0.2155], ["Ge", 0.8778, 0.625, 0.2155], ["Si", 0.0027, 0.25, 0.1724], ["Ge", 0.2472, 0.0, 0.1724], ["Si", 0.0027, 0.75, 0.1724], ["Ge", 0.2472, 0.5, 0.1724], ["Si", 0.5027, 0.25, 0.1724], ["Ge", 0.7472, 0.0, 0.1724], ["Si", 0.5027, 0.75, 0.1724], ["Ge", 0.7472, 0.5, 0.1724], ["Si", 0.1223, 0.125, 0.1293], ["Ge", 0.3778, 0.375, 0.1293], ["Si", 0.1223, 0.625, 0.1293], ["Ge", 0.3778, 0.875, 0.1293], ["Si", 0.6223, 0.125, 0.1293], ["Ge", 0.8778, 0.375, 0.1293], ["Si", 0.6223, 0.625, 0.1293], ["Ge", 0.8778, 0.875, 0.1293], ["Si", 0.0073, 0.9928, 0.0866], ["Ge", 0.2516, 0.2498, 0.0845], ["Si", 0.0052, 0.4957, 0.0869], ["Ge", 0.2506, 0.75, 0.082], ["Si", 0.4989, 0.0019, 0.0868], ["Ge", 0.7486, 0.2541, 0.0859], ["Si", 0.5034, 0.5017, 0.0826], ["Ge", 0.7501, 0.7483, 0.0877], ["Si", 0.1206, 0.3723, 0.0416], ["Ge", 0.3884, 0.1294, 0.0403], ["Si", 0.1196, 0.8736, 0.0372], ["Ge", 0.3872, 0.6301, 0.0347], ["Si", 0.6278, 0.377, 0.0386], ["Ge", 0.891, 0.1292, 0.0478], ["Si", 0.622, 0.8743, 0.0469], ["Ge", 0.8853, 0.6262, 0.0459], ["Si", 0.0276, 0.2187, 0.0003], ["Ge", 0.245, 0.0162, 0.998], ["Si", 0.0072, 0.7262, 0.9967], ["Ge", 0.2239, 0.5191, 0.9986], ["Si", 0.5317, 0.234, 0.9955], ["Ge", 0.7399, 0.0208, 0.0105], ["Si", 0.549, 0.7395, 0.9961], ["Ge", 0.7577, 0.5173, 0.998], ["O", 0.2801, 0.3928, 0.6132], ["Sc", 0.0485, 0.4325, 0.6875], ["O", 0.7826, 0.2204, 0.8848], ["O", 0.7877, 0.9639, 0.9614], ["Sc", 0.3808, 0.7815, 0.5829], ["O", 0.9188, 0.7435, 0.9556], ["Sc", 0.359, 0.7898, 0.8206], ["O", 0.5249, 0.4932, 0.6194], ["O", 0.0676, 0.6037, 0.8792], ["Sc", 0.6569, 0.117, 0.6699], ["O", 0.5427, 0.1046, 0.9044], ["Sc", 0.8543, 0.3578, 0.6099], ["O", 0.5172, 0.1704, 0.5554], ["O", 0.9916, 0.9751, 0.5625], ["O", 0.9529, 0.9408, 0.4737], ["O", 0.6134, 0.6211, 0.4459], ["Sc", 0.8579, 0.4617, 0.5217], ["O", 0.9044, 0.5309, 0.7122], ["O", 0.3308, 0.8249, 0.6956], ["Sc", 0.1407, 0.9152, 0.589], ["O", 0.971, 0.5942, 0.7961], ["Sc", 0.141, 0.6234, 0.8212], ["Sc", 0.7124, 0.0836, 0.9169], ["O", 0.9548, 0.2842, 0.7151], ["O", 0.4825, 0.6558, 0.5511], ["Sc", 0.2279, 0.8999, 0.7406], ["Sc", 0.1246, 0.6716, 0.5185], ["Sc", 0.8972, 0.0646, 0.6063], ["O", 0.7302, 0.7289, 0.7924], ["Sc", 0.1961, 0.6992, 0.6654], ["O", 0.6639, 0.2462, 0.4862], ["O", 0.8587, 0.2949, 0.7912], ["Sc", 0.8105, 0.595, 0.824], ["Sc", 0.7092, 0.3206, 0.8346], ["O", 0.7644, 0.1992, 0.6189], ["Sc", 0.5969, 0.4019, 0.6674], ["O", 0.0753, 0.7913, 0.6281], ["Sc", 0.6975, 0.1769, 0.5518], ["O", 0.5533, 0.765, 0.6267], ["O", 0.7107, 0.5454, 0.5393], ["O", 0.6879, 0.9173, 0.8918], ["Sc", 0.2539, 0.2579, 0.8216], ["O", 0.8515, 0.3901, 0.4548], ["O", 0.311, 0.6595, 0.6193], ["O", 0.0826, 0.2134, 0.8049], ["O", 0.4494, 0.4912, 0.7789], ["Sc", 0.6468, 0.6133, 0.598], ["O", 0.6642, 0.6513, 0.9807], ["O", 0.4102, 0.3941, 0.534], ["Sc", 0.3854, 0.51, 0.5821], ["Sc", 0.9615, 0.9288, 0.6922], ["Sc", 0.721, 0.8924, 0.7474], ["O", 0.0404, 0.0364, 0.6431], ["O", 0.1058, 0.0523, 0.725], ["O", 0.4565, 0.895, 0.8584], ["O", 0.8353, 0.484, 0.9498], ["O", 0.0644, 0.3506, 0.8825], ["Sc", 0.8011, 0.3831, 0.7378], ["Sc", 0.4717, 0.2454, 0.5001], ["O", 0.9649, 0.7311, 0.5442], ["Sc", 0.1985, 0.4752, 0.8936], ["O", 0.4734, 0.2894, 0.9547], ["Sc", 0.282, 0.4355, 0.7443], ["O", 0.7933, 0.7102, 0.6283], ["O", 0.809, 0.9675, 0.649], ["O", 0.2401, 0.649, 0.469], ["O", 0.1084, 0.6286, 0.9821], ["Sc", 0.348, 0.3086, 0.6607], ["O", 0.6413, 0.1342, 0.9833], ["O", 0.5668, 0.3969, 0.8668], ["O", 0.3, 0.6247, 0.8535], ["O", 0.7015, 0.4758, 0.7933], ["O", 0.9402, 0.2511, 0.9627], ["O", 0.2175, 0.7906, 0.5502], ["Sc", 0.9566, 0.6715, 0.6034], ["O", 0.3486, 0.2729, 0.7699], ["O", 0.0753, 0.5598, 0.6401], ["O", 0.6352, 0.9511, 0.8007], ["O", 0.6059, 0.9867, 0.7109], ["O", 0.0932, 0.8061, 0.711], ["O", 0.8615, 0.7739, 0.7156], ["O", 0.1183, 0.1086, 0.45], ["Sc", 0.4289, 0.0978, 0.6078], ["O", 0.5608, 0.9985, 0.6318], ["Sc", 0.1238, 0.1656, 0.6744], ["O", 0.2839, 0.2784, 0.4773], ["O", 0.2569, 0.4655, 0.9493], ["Sc", 0.8998, 0.3333, 0.9113], ["O", 0.5165, 0.2327, 0.6484], ["O", 0.3682, 0.1483, 0.8503], ["O", 0.7827, 0.6957, 0.8813], ["O", 0.8293, 0.3049, 0.5496], ["O", 0.3299, 0.3803, 0.8652], ["O", 0.9484, 0.4954, 0.5747], ["O", 0.2831, 0.1467, 0.6477], ["Sc", 0.4454, 0.5147, 0.8406], ["Sc", 0.7645, 0.6418, 0.687], ["Sc", 0.0061, 0.372, 0.8221], ["O", 0.3269, 0.9528, 0.5956], ["O", 0.3759, 0.8677, 0.4497], ["Sc", 0.8671, 0.8783, 0.5253], ["O", 0.1955, 0.7666, 0.7891], ["O", 0.4531, 0.4438, 0.4585], ["O", 0.0051, 0.5321, 0.4816], ["O", 0.7508, 0.4788, 0.6391], ["Sc", 0.9158, 0.6071, 0.91], ["O", 0.6141, 0.745, 0.7172], ["O", 0.7529, 0.7835, 0.4786], ["Sc", 0.6273, 0.6814, 0.5124], ["O", 0.1346, 0.1302, 0.9848], ["O", 0.6989, 0.782, 0.5566], ["O", 0.1982, 0.3304, 0.6997], ["O", 0.2021, 0.5235, 0.5441], ["Sc", 0.0027, 0.6691, 0.7385], ["O", 0.0239, 0.316, 0.6323], ["O", 0.6623, 0.5113, 0.7158], ["Sc", 0.5953, 0.6155, 0.7638], ["Sc", 0.9697, 0.1544, 0.7589], ["Sc", 0.7399, 0.804, 0.935], ["Sc", 0.6911, 0.8801, 0.6083], ["Sc", 0.4583, 0.2679, 0.892], ["O", 0.4349, 0.405, 0.7046], ["O", 0.1566, 0.5655, 0.719], ["O", 0.4823, 0.0773, 0.4709], ["Sc", 0.4812, 0.0516, 0.8132], ["O", 0.7621, 0.012, 0.5613], ["O", 0.8575, 0.4539, 0.8625], ["O", 0.669, 0.2746, 0.713], ["O", 0.3653, 0.9407, 0.782], ["O", 0.5429, 0.8173, 0.9527], ["Sc", 0.6376, 0.8202, 0.8398], ["O", 0.1723, 0.445, 0.8026], ["O", 0.8664, 0.0106, 0.7398], ["O", 0.5855, 0.2184, 0.8036], ["Sc", 0.5194, 0.3233, 0.7577], ["Sc", 0.5063, 0.8549, 0.681], ["Sc", 0.1183, 0.4409, 0.5953], ["O", 0.3145, 0.9733, 0.9513], ["Sc", 0.458, 0.9515, 0.9167], ["Sc", 0.2997, 0.4571, 0.493], ["O", 0.5122, 0.6875, 0.819]]}, "definitions": "The barrier for holes is the channel's valence edge less the insulator's, and that for electrons is the insulator's conduction edge less the channel's. By our own rule, the glass's valence edge passes over one filled level for every 20 anions, which in oxides usually puts it 0.2 to 0.7 eV under the highest, and with nitrogen can put it further. Its conduction edge passes over up to as many empty levels that are spread over fewer than ten atoms.", "run_times": ["r²SCAN and HSE06 on the channel's crystal in our DFT code (8 atoms): 40 s on 16 vCPUs (AMD EPYC).", "melt, quench and vibrations of the glass with PET-MAD, 6 runs (105 atoms): 959 to 2,937 s each on 4 vCPUs (AMD EPYC, Intel Xeon).", "r²SCAN relaxation of the glass in our DFT code, 6 runs (105 atoms): 75 to 466 s each on 16 vCPUs (AMD EPYC, Intel Xeon).", "levels of the glass in our DFT code, once with HSE06 and twice with dielectric-dependent PBE0, 6 runs (105 atoms): 253 to 497 s each on 16 vCPUs (AMD EPYC).", "melt and quench of the insulator on the channel with PET-MAD, 10 runs (229 atoms): 610 to 1,362 s each on 16 vCPUs (AMD EPYC, Intel Xeon).", "r²SCAN relaxation of the stack in our DFT code, 10 runs (229 atoms): 195 to 388 s each on 16 vCPUs (AMD EPYC, Intel Xeon)."]}